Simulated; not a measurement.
{"material": "Hf0.5Zr0.5O2 with Ge on 3.12% of the cation sites and uncompensated vacancies on 1.56% of the O sites, stress-free", "wanted": "its permittivity, stiffness and piezoelectric constants", "series": ["Hf0.5Zr0.5O2 with 1 Ge on cation sites and n uncompensated anion vacancies, in a cell of 32 formula units, stress-free: the number n changes", "Fluorite oxides with 1 Ge on cation sites and 1 uncompensated anion vacancy, in a cell of 32 formula units, stress-free: the host changes", "Hf0.5Zr0.5O2 with n Ge on cation sites and 1 uncompensated anion vacancy, in a cell of 32 formula units, stress-free: the number n changes"], "method": "Plane-wave PAW DFT in our DFT code, at 0 K, in a neutral periodic cell of 32 formula units, Zr16Hf15GeO63, with a smooth cutoff centred at 570 eV (510 in HSE06). Structures were searched with the learned potential PET-MAD, and relaxed on the forces of r²SCAN+rVV10. The cations are in one fixed quasi-random arrangement. Vacancies and guest anions are on the lowest sites that a search of each stress-free phase found. The search for the tetragonal phase leans against forms in which Hf and Zr lose their eighth bond, so such a form can lie lower. The cell's edges are relaxed and its angles held, but for the monoclinic one. Values in r²SCAN, PBEsol, LDA and HSE06 are each relaxed again in that functional, on its own lattice. Gaps are between the last filled and the first empty level on four k-points that include Γ, after a search for lower electronic states. Optical permittivities and Born charges are by perturbation theory, on k-points that our DFT code refines. The ions' harmonic response, the stiffness and the Berry phases are by finite differences on the k-point (¼, ¼, ¼), and in HSE06 on those four points.", "definitions": "Permittivities are relative and at fixed strain, stiffnesses are at fixed field, and piezoelectric constants are the proper ones. All are those of one domain, with no part from moving walls, hopping defects or a change of phase. Axes 1, 2 and 3 are x, y and z, which lie along or near each cell's a, b and c. In the polar phase a is the long axis, and c points along the polarisation as counted from the fluorite structure. The tetragonal phase has a cell like the fluorite's, and its fourfold axis is that of its largest shift, which is usually a. d33f is along c, with the plane across it clamped. A mean is a third of the trace. The effective polar frequency is that at which one vibration with all the Born charges' strength would give the ions' part of the permittivity. The shifts are means along axis 3, for a field or a strain along it, and linearity is tested only there. Coordinations are Hoppe's effective ones.", "known_errors": ["Mean errors of r²SCAN+rVV10 against measurements at room temperature, with marks that were set beforehand: monoclinic and polar fluorites' static permittivity, 17% on 4 values (mark 25%); bulk yttria-stabilised zirconia's static permittivity, 21% on 4 values (mark 20%) and 44% on 1 change with doping, which misses; doped tetragonal and cubic films' static permittivity, 41% on 6 values (mark 25%), which misses; yttria-stabilised zirconia's optical permittivity, 9% on 1 value (mark 10%).", "For HfO2 and its alloys alone, the sizes were off by these amounts: static permittivity −31 to +145% (8 values).", "For ZrO2 and its alloys alone, the sizes were off by these amounts: static permittivity −11 to +27% (6 values); optical permittivity +9% (1 value).", "Laboratories differ by up to about half on these permittivities. Stiffnesses, piezoelectric constants, strained films and uncompensated vacancies weren't checked against measurements.", "Against denser k-meshes, in one or two doped cells, the semilocal permittivities, stiffnesses and e33 moved by 0.2% at most, and the shears' e by under 2%, but the one k-point splits tetragonal HfO2's two equal principal values by up to 6%.", "In 16 polar cells VASP, along our DFT code's patterns of shifts, differed on average by 2.9% in the ions' part of ε33, 3.7% in e33 and 0.6% in C33.", "In 3 doped hafnias, the standard deviation between two or three quasi-random arrangements was 0 to 2% in the monoclinic phase's mean static permittivity, 1 to 5% in the polar one's, 18 to 39% in the tetragonal one's and 7 to 43% in e33.", "In 5 doped zirconias, the standard deviation between two or three quasi-random arrangements was 0 to 1% in the monoclinic phase's mean static permittivity, 1 to 10% in the polar one's, 2 to 7% in the tetragonal one's and 3 to 32% in e33."], "doubts": ["Some of these results are doubtful; see the notes after them."], "phases": {"polar orthorhombic (Pca2₁)": {"mean_static_permittivity": {"r²SCAN+rVV10": 23.9, "r²SCAN": 24.2, "PBEsol": 25.7, "LDA": 24.3, "HSE06": 23.1}, "static_permittivity_11_22_33": {"r²SCAN+rVV10": [22.4, 24.5, 24.7], "r²SCAN": [22.0, 25.3, 25.3], "PBEsol": [24.5, 26.6, 26.1], "LDA": [23.3, 25.0, 24.5], "HSE06": [20.9, 24.2, 24.3]}, "mean_optical_permittivity": {"r²SCAN+rVV10": 4.94, "r²SCAN": 4.91, "PBEsol": 5.39, "LDA": 5.4, "HSE06": 4.58}, "e33_C_per_m2": {"r²SCAN+rVV10": -1.61, "r²SCAN": -1.44, "PBEsol": -1.52, "LDA": -1.63, "HSE06": -1.36}, "e31_C_per_m2": {"r²SCAN+rVV10": -1.64, "r²SCAN": -1.84, "PBEsol": -1.53, "LDA": -1.2, "HSE06": -1.86}, "e32_C_per_m2": {"r²SCAN+rVV10": -1.73, "r²SCAN": -1.69, "PBEsol": -1.63, "LDA": -1.56, "HSE06": -1.59}, "e15_C_per_m2": {"r²SCAN+rVV10": -0.42, "r²SCAN": -0.41, "PBEsol": -0.41, "LDA": -0.32, "HSE06": -0.39}, "e24_C_per_m2": {"r²SCAN+rVV10": 0.67, "r²SCAN": 0.66, "PBEsol": 0.7, "LDA": 0.72, "HSE06": 0.58}, "d33_pm_per_V": {"r²SCAN+rVV10": -2.8, "r²SCAN": -2.2, "PBEsol": -2.7, "LDA": -3.2, "HSE06": -1.9}, "d31_pm_per_V": {"r²SCAN+rVV10": -2.6, "r²SCAN": -3.7, "PBEsol": -2.4, "LDA": -1.0, "HSE06": -4.0}, "d32_pm_per_V": {"r²SCAN+rVV10": -2.8, "r²SCAN": -2.6, "PBEsol": -2.7, "LDA": -2.6, "HSE06": -2.2}, "d15_pm_per_V": {"r²SCAN+rVV10": -4.9, "r²SCAN": -5.1, "PBEsol": -5.1, "LDA": -3.6, "HSE06": -4.9}, "d24_pm_per_V": {"r²SCAN+rVV10": 7.5, "r²SCAN": 7.6, "PBEsol": 8.6, "LDA": 8.4, "HSE06": 6.5}, "d33f_pm_per_V": {"r²SCAN+rVV10": -4.47, "r²SCAN": -3.96, "PBEsol": -4.31, "LDA": -4.44, "HSE06": -3.63}, "C11_C22_C33_GPa": {"r²SCAN+rVV10": [370, 373, 363], "r²SCAN": [350, 373, 365], "PBEsol": [357, 360, 353], "LDA": [392, 377, 368], "HSE06": [347, 384, 376]}, "C23_C13_C12_GPa": {"r²SCAN+rVV10": [117, 103, 138], "r²SCAN": [117, 96, 129], "PBEsol": [117, 106, 136], "LDA": [126, 122, 155], "HSE06": [120, 94, 128]}, "C44_C55_C66_GPa": {"r²SCAN+rVV10": [89, 87, 121], "r²SCAN": [87, 81, 116], "PBEsol": [82, 82, 114], "LDA": [86, 91, 123], "HSE06": [90, 80, 116]}, "Hill_bulk_and_shear_moduli_GPa": {"r²SCAN+rVV10": [202, 108], "r²SCAN": [197, 105], "PBEsol": [199, 101], "LDA": [215, 108], "HSE06": [198, 106]}, "gap_eV": {"r²SCAN+rVV10": 3.07, "r²SCAN": 3.13, "PBEsol": 2.67, "LDA": 2.59, "HSE06": 3.89}, "lattice_constants_A": {"r²SCAN+rVV10": [5.259, 5.032, 5.076], "r²SCAN": [5.275, 5.045, 5.091], "PBEsol": [5.25, 5.028, 5.068], "LDA": [5.204, 4.99, 5.025], "HSE06": [5.265, 5.041, 5.086]}, "what_explains_them_in_r²SCAN+rVV10": {"volume_per_cation_site_A3": 33.58, "density_g_per_cm3": 8.063, "by_element": {"Ge": {"coordination": 3.5, "bond_A": 2.025, "bader_charge_e": 1.37, "mean_born_charge_e": 3.02, "shift_against_O_pm_per_MV_per_cm": 1.04, "shift_against_O_pm_per_percent_of_strain": -4.45}, "Hf": {"coordination": 6.7, "bond_A": 2.128, "bader_charge_e": 2.73, "mean_born_charge_e": 5.26, "shift_against_O_pm_per_MV_per_cm": 0.77, "shift_against_O_pm_per_percent_of_strain": -1.02}, "Zr": {"coordination": 6.7, "bond_A": 2.143, "bader_charge_e": 2.69, "mean_born_charge_e": 5.32, "shift_against_O_pm_per_MV_per_cm": 0.82, "shift_against_O_pm_per_percent_of_strain": -1.12}, "O": {"coordination": 3.4, "bond_A": 2.133, "bader_charge_e": -1.35, "mean_born_charge_e": -2.65}}, "largest_shear_stress_that_the_held_shape_leaves_GPa": 0.4, "anions'_mean_polar_shift_A": 0.266, "vacancies'_and_guest_anions'_sites": [{"what": "anion vacancy", "bonded_sites": ["Ge", "Hf", "Zr"], "nearest_dopant_A": 2.0}], "effective_polar_frequency_per_cm": 300, "ions'_part_of_the_permittivity_33": {"linear": 19.9, "between fields of ±1 MV/cm": 19.9}, "with_the_ions_clamped": {"e33_C_per_m2": 0.63, "C33_GPa": 427}, "ions'_part_of_e33_C_per_m2": {"linear": -2.25, "between strains of ±0.5%": -2.25}}}, "tetragonal (P4₂/nmc)": {"mean_static_permittivity": {"r²SCAN+rVV10": 35.4, "r²SCAN": 36.8, "PBEsol": 71.8, "LDA": 42.2, "HSE06": 33.6}, "static_permittivity's_principal_values": {"r²SCAN+rVV10": [20.3, 40.7, 45.1], "r²SCAN": [21.0, 40.8, 48.7], "PBEsol": [20.5, 80.2, 114.7], "LDA": [21.1, 49.7, 55.6], "HSE06": [21.3, 37.9, 41.7]}, "mean_optical_permittivity": {"r²SCAN+rVV10": 4.97, "r²SCAN": 4.94, "PBEsol": 5.45, "LDA": 5.48, "HSE06": 4.62}, "Hill_bulk_and_shear_moduli_GPa": {"r²SCAN+rVV10": [207, 71]}, "gap_eV": {"r²SCAN+rVV10": 3.16, "r²SCAN": 3.19, "PBEsol": 2.92, "LDA": 2.77, "HSE06": 4.01}, "lattice_constants_A": {"r²SCAN+rVV10": [5.188, 5.064, 5.063], "r²SCAN": [5.213, 5.088, 5.082], "PBEsol": [5.171, 5.058, 5.057], "LDA": [5.099, 5.02, 5.017], "HSE06": [5.198, 5.083, 5.074]}, "share_of_Hf_and_Zr_with_eight_bonds_of_those_that_vacancies_allow": {"r²SCAN+rVV10": 0.52, "r²SCAN": 0.52, "PBEsol": 1.0, "LDA": 1.0, "HSE06": 0.48}, "what_explains_them_in_r²SCAN+rVV10": {"volume_per_cation_site_A3": 33.25, "density_g_per_cm3": 8.142, "by_element": {"Ge": {"coordination": 3.0, "bond_A": 1.926, "bader_charge_e": 1.35, "mean_born_charge_e": 2.84, "shift_against_O_pm_per_MV_per_cm": 0.73}, "Hf": {"coordination": 6.5, "bond_A": 2.124, "bader_charge_e": 2.73, "mean_born_charge_e": 5.29, "shift_against_O_pm_per_MV_per_cm": 1.53}, "Zr": {"coordination": 6.6, "bond_A": 2.147, "bader_charge_e": 2.69, "mean_born_charge_e": 5.38, "shift_against_O_pm_per_MV_per_cm": 1.55}, "O": {"coordination": 3.3, "bond_A": 2.132, "bader_charge_e": -1.36, "mean_born_charge_e": -2.67}}, "largest_shear_stress_that_the_held_shape_leaves_GPa": 0.7, "anions'_mean_tetragonal_shift_along_a_b_c_A": [0.28, 0.05, 0.02], "vacancies'_and_guest_anions'_sites": [{"what": "anion vacancy", "bonded_sites": ["Ge", "Hf", "Hf", "Zr"], "nearest_dopant_A": 2.1}], "effective_polar_frequency_per_cm": 239, "ions'_part_of_the_permittivity_33": {"linear": 37.4, "between fields of ±1 MV/cm": 37.7}}}, "monoclinic (P2₁/c)": {"mean_static_permittivity": {"r²SCAN+rVV10": 18.5, "r²SCAN": 18.9, "PBEsol": 19.6, "LDA": 18.7, "HSE06": 18.1}, "static_permittivity's_principal_values": {"r²SCAN+rVV10": [15.5, 19.4, 20.7], "r²SCAN": [15.9, 19.7, 21.0], "PBEsol": [16.5, 20.4, 21.9], "LDA": [15.7, 19.4, 21.0], "HSE06": [15.6, 18.8, 20.1]}, "mean_optical_permittivity": {"r²SCAN+rVV10": 4.79, "r²SCAN": 4.75, "PBEsol": 5.19, "LDA": 5.21, "HSE06": 4.43}, "Hill_bulk_and_shear_moduli_GPa": {"r²SCAN+rVV10": [169, 92]}, "gap_eV": {"r²SCAN+rVV10": 2.89, "r²SCAN": 2.93, "PBEsol": 2.47, "LDA": 2.4, "HSE06": 3.67}, "lattice_constants_A": {"r²SCAN+rVV10": [5.281, 5.104, 5.215], "r²SCAN": [5.318, 5.13, 5.212], "PBEsol": [5.288, 5.109, 5.202], "LDA": [5.233, 5.064, 5.168], "HSE06": [5.317, 5.134, 5.196]}, "what_explains_them_in_r²SCAN+rVV10": {"angles_deg": [90.0, 90.0, 99.0], "volume_per_cation_site_A3": 34.71, "density_g_per_cm3": 7.8, "by_element": {"Ge": {"coordination": 3.0, "bond_A": 1.964, "bader_charge_e": 1.37, "mean_born_charge_e": 2.75, "shift_against_O_pm_per_MV_per_cm": 0.5}, "Hf": {"coordination": 6.7, "bond_A": 2.124, "bader_charge_e": 2.72, "mean_born_charge_e": 5.18, "shift_against_O_pm_per_MV_per_cm": 0.52}, "Zr": {"coordination": 6.6, "bond_A": 2.137, "bader_charge_e": 2.68, "mean_born_charge_e": 5.26, "shift_against_O_pm_per_MV_per_cm": 0.55}, "O": {"coordination": 3.4, "bond_A": 2.129, "bader_charge_e": -1.35, "mean_born_charge_e": -2.61}}, "largest_shear_stress_that_the_held_shape_leaves_GPa": 0.2, "vacancies'_and_guest_anions'_sites": [{"what": "anion vacancy", "bonded_sites": ["Ge", "Hf", "Zr"], "nearest_dopant_A": 2.1}], "effective_polar_frequency_per_cm": 347, "ions'_part_of_the_permittivity_33": {"linear": 14.5, "between fields of ±1 MV/cm": 14.5}}}}, "changes": {"from": "Hf0.5Zr0.5O2 with Ge on 3.12% of the cation sites, stress-free", "the polar phase's mean static permittivity": {"r²SCAN+rVV10": 0.7, "r²SCAN": 0.1, "PBEsol": 1.2, "LDA": 1.3, "HSE06": -0.2, "methods_agree_on_the_sign": "too close to tell"}, "the polar phase's e33, in C/m²": {"r²SCAN+rVV10": -0.02, "r²SCAN": 0.03, "PBEsol": -0.01, "LDA": 0.04, "HSE06": 0.11, "methods_agree_on_the_sign": "no"}, "the polar phase's d33 with its plane clamped, in pm/V": {"r²SCAN+rVV10": -0.39, "r²SCAN": -0.2, "PBEsol": -0.29, "LDA": -0.14, "HSE06": 0.02, "methods_agree_on_the_sign": "too close to tell"}, "the tetragonal phase's mean static permittivity": {"r²SCAN+rVV10": -14.6, "r²SCAN": -27.3, "PBEsol": 20.5, "LDA": 4.2, "HSE06": -20.3, "methods_agree_on_the_sign": "no"}, "the monoclinic phase's mean static permittivity": {"r²SCAN+rVV10": -0.1, "r²SCAN": -0.1, "PBEsol": 0.1, "LDA": 0.2, "HSE06": -0.2, "methods_agree_on_the_sign": "too close to tell"}}, "r²SCAN+rVV10_structure_of_the_polar_phase": {"cell_A": [[10.518, 0.0, 0.0], [0.0, 10.064, 0.0], [0.0, 0.0, 10.151]], "fractional_positions": {"Ge": "0.9890 0.0102 0.9675", "Hf": "0.9814 0.9885 0.5050; 0.0158 0.7598 0.2503; 0.9827 0.4958 0.5004; 0.0173 0.2641 0.7444; 0.7328 0.7587 0.5021; 0.7311 0.2561 0.4999; 0.5172 0.7582 0.7513; 0.5153 0.7580 0.2518; 0.4876 0.4921 0.0014; 0.4830 0.4917 0.4985; 0.5174 0.2597 0.7487; 0.2626 0.9858 0.2523; 0.2345 0.7575 0.0034; 0.2315 0.7587 0.5022; 0.2482 0.2595 0.9896", "Zr": "0.0153 0.7595 0.7558; 0.9842 0.4850 0.0013; 0.0094 0.2597 0.2648; 0.7636 0.9908 0.7517; 0.7690 0.9871 0.2477; 0.7376 0.7598 0.0056; 0.7654 0.4912 0.7514; 0.7640 0.4923 0.2504; 0.7332 0.2551 0.0018; 0.4832 0.9891 0.0020; 0.4830 0.9891 0.5005; 0.5144 0.2563 0.2512; 0.2653 0.9886 0.7536; 0.2670 0.4955 0.7480; 0.2628 0.4908 0.2471; 0.2346 0.2557 0.4985", "O": "0.8735 0.8676 0.8857; 0.8805 0.8530 0.6309; 0.8682 0.8542 0.3830; 0.8719 0.8354 0.1373; 0.9342 0.5888 0.8230; 0.8165 0.5901 0.5692; 0.9332 0.5874 0.3200; 0.8139 0.5799 0.0651; 0.8690 0.3496 0.8738; 0.8839 0.3571 0.6237; 0.8641 0.3546 0.3779; 0.8862 0.3469 0.1267; 0.9356 0.0903 0.8031; 0.8135 0.0878 0.5669; 0.9339 0.0864 0.3216; 0.8065 0.0876 0.0696; 0.6163 0.8941 0.8770; 0.6318 0.8931 0.6263; 0.6156 0.8909 0.3765; 0.6292 0.8941 0.1269; 0.6875 0.6641 0.8171; 0.5658 0.6583 0.5709; 0.6823 0.6586 0.3227; 0.5679 0.6580 0.0737; 0.6164 0.3959 0.8745; 0.6337 0.3930 0.6247; 0.6145 0.3930 0.3765; 0.6331 0.3925 0.1259; 0.6820 0.1609 0.8174; 0.5642 0.1592 0.5703; 0.6821 0.1584 0.3208; 0.5586 0.1612 0.0679; 0.3678 0.8529 0.8769; 0.3822 0.8534 0.6272; 0.3650 0.8511 0.3763; 0.3855 0.8539 0.1263; 0.4363 0.5905 0.8215; 0.3176 0.5907 0.5696; 0.4320 0.5871 0.3177; 0.3165 0.5858 0.0682; 0.3710 0.3570 0.8716; 0.3852 0.3551 0.6228; 0.3633 0.3555 0.3721; 0.3856 0.3549 0.1209; 0.4300 0.0935 0.8223; 0.3141 0.0876 0.5701; 0.4308 0.0869 0.3192; 0.3020 0.0865 0.0695; 0.1192 0.8932 0.8790; 0.1306 0.8953 0.6280; 0.1153 0.8940 0.3807; 0.1443 0.8731 0.1382; 0.1841 0.6605 0.8219; 0.0669 0.6594 0.5745; 0.1824 0.6544 0.3284; 0.0715 0.6445 0.0785; 0.1205 0.3940 0.8741; 0.1344 0.3946 0.6233; 0.1134 0.3951 0.3751; 0.1322 0.3588 0.1214; 0.1799 0.1597 0.8217; 0.0640 0.1624 0.5648; 0.1792 0.1566 0.3160"}}, "notes_on_the_results": {"doubts": ["In r²SCAN+rVV10, r²SCAN and HSE06 the tetragonal cell has distorted with the cell's own period, and only 48 to 52% of the Hf and Zr that could have eight bonds keep them. That can halve its permittivity. The other methods are in a less distorted form.", "The methods disagree widely on the tetragonal phase's mean static permittivity: from 33.6 to 71.8.", "The tetragonal phase's atoms moved further after its cell was relaxed, which leaves a stress of 1.3 GPa in r²SCAN+rVV10."]}, "run_times": ["one phase's search with PET-MAD, and its r²SCAN+rVV10 relaxations in our DFT code, 3 runs (96 atoms): 164 to 242 s each on 4 vCPUs (AMD EPYC).", "one phase's search with PET-MAD, and its r²SCAN+rVV10 relaxations in our DFT code, 3 runs (96 atoms): 207 to 295 s each on 8 vCPUs (AMD EPYC).", "r²SCAN+rVV10 single points in our DFT code with a vacancy on each distinct site, and relaxations with steps from PET-MAD, 3 runs (95 atoms): 2,503 to 2,742 s each on 8 vCPUs (AMD EPYC).", "r²SCAN+rVV10 relaxations and responses to fields and strains, for 3 phases, in our DFT code (95 atoms): 3,942 s on 16 vCPUs (AMD EPYC).", "the phases relaxed again in r²SCAN, in our DFT code, with steps from PET-MAD (95 atoms): 309 s on 8 vCPUs (AMD EPYC).", "r²SCAN relaxations and responses to fields and strains, for 3 phases, in our DFT code (95 atoms): 2,034 s on 16 vCPUs (AMD EPYC).", "the phases relaxed again in PBEsol, in our DFT code, with steps from PET-MAD (95 atoms): 189 s on 8 vCPUs (AMD EPYC).", "PBEsol relaxations and responses to fields and strains, for 3 phases, in our DFT code (95 atoms): 1,604 s on 16 vCPUs (AMD EPYC).", "the phases relaxed again in LDA, in our DFT code, with steps from PET-MAD (95 atoms): 207 s on 8 vCPUs (AMD EPYC).", "LDA relaxations and responses to fields and strains, for 3 phases, in our DFT code (95 atoms): 1,286 s on 16 vCPUs (AMD EPYC).", "HSE06 relaxations and responses to fields and strains, for 3 phases, in our DFT code (95 atoms): 455 s on one H200."]}